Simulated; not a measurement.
{"formula": "SrCoB", "space_group": "P4/nmm", "property": "optical response and colour of a metal", "method": {"name": "r²SCAN+rVV10", "program": "dft", "known_error": "In our tests on 21 metals, its reflectance near 633 nm missed the measured one by 4 percentage points in the median, but by 19 to 28 in copper, TiN and AuAl₂, and in an earlier test by 38 in VN."}, "notes": ["The spectrum is that of independent particles, without local fields or spin–orbit coupling. The free electrons' damping isn't calculated, but taken as 0.1 eV. The transitions between bands are smeared by 0.1 eV, and their lifetimes, which would smooth peaks and dips, are left out.", "A reflectance is a flat surface's at normal incidence, and the colour is that of its mirror reflection in daylight. They and ε are means over polarisations. The film is free-standing and has that mean ε, and the sunlight is AM1.5G. The sphere is far smaller than the wavelength, and a value for a range is a mean over photon energy. The dip is the lowest clear local minimum from 390 to 750 nm, and its place is only rough.", "Local fields would change ε most for light polarised perpendicular to its layers.", "The lowest plasmon is taken as the first energy at which ε₁ rises through zero with an ε₂ under 2, or under 5 if that zero is sharp. The strongest peak of energy loss can lie far higher. Over 8 eV ε₁ often grazes zero, so the plasmon can be many eV wide, and another zero could have counted. Its energy hasn't been tested against measurement.", "The remaining notes are on the crystal's structure and ground state.", "r²SCAN puts the magnetic metals Cr, Fe and Co too low in energy beside many of their compounds, so one that has been made can seem unstable, most of all where that element is among its competing phases."], "values": {"unscreened_plasma_energy_of_free_electrons_eV": 2.11, "least_unscreened_plasma_energy_over_polarisations_eV": 1.58, "polarisation_of_plasmon_and_onset": "across c", "lowest_plasmon_eV": 10.61, "interband_onset_eV": null, "reflectance_percent": {"450 nm": 27, "550 nm": 36, "633 nm": 38, "650 nm": 38}, "permittivity_at_633_nm": {"ε1": -0.01, "ε2": 8.5}, "dip_in_reflectance": {"wavelength_nm": 410, "reflectance_percent": 26}, "interband_ε2": {"0.5 eV": 38, "0.75 eV": 22, "1 eV": 29, "1.25 eV": 16, "1.5 eV": 9.2, "2 eV": 8.3, "3 eV": 5.5, "5 eV": 3.6}, "plasmonic_quality_−ε1/ε2_at_633_nm": 0.0, "colour_CIELAB": {"L*": 66, "a*": -1, "b*": 11, "C*": 11}, "sunlight_absorbed_by_an_opaque_piece_percent": 54, "daylight_through_a_10_nm_film_percent": 50, "width_of_hyperbolic_range_eV": 0.0, "absorption_of_a_small_sphere_in_water_um2_per_um3": {"400 to 700 nm": 26, "700 to 1350 nm": 12}, "mean_interband_ε2_from_800_to_2500_nm": 21}, "structure": {"origin_choice": 2, "cell": {"a": 3.618, "c": 8.784}, "sites": [["Sr", "2c", 0.25, 0.25, 0.2866], ["Co", "2a", 0.75, 0.25, 0], ["B", "2c", 0.25, 0.25, 0.9104]], "relaxed_in": "r²SCAN+rVV10", "starting_structure": "a calculated one, made by putting other elements into a structure from the Materials Project or the Crystallography Open Database and relaxing it with the learned potential PET-OMat"}, "ground_state": {"method": "r²SCAN+rVV10", "program": "dft", "energy_above_hull_meV_per_atom": 14, "magnetic_order": "none"}, "notes_on_the_results": {"notes": ["The free electrons' plasma energy is 2.11 eV (2.3 across c and 1.6 along c). The plasmon is given for light polarised across c, where the crystal conducts best. That polarisation's ε₁ first rises through zero at 0.85 eV, but with an ε₂ of 27 that is too damped to count as a plasmon. The lowest zero that is sharp, or has little loss, is the plasmon at 10.61 eV.", "Up to 8 eV, the mean ε₂ of the transitions between bands has a local peak of 7.9 at 3.4 eV. For light polarised across c, the ε₂ of the transitions between bands is already over 1 at 0.3 eV, the lowest energy that is looked at, so no onset is given. A clear window, in which it stays under 1 just above the plasmon, is looked for only where the plasmon lies under 5 eV.", "At 633 nm, by axis, ε is −0.65 + 9.9i across c and 1.3 + 5.5i along c. Depending on the polarisation, it reflects 44% across c and 28% along c, a contrast of 15 points by the unrounded values.", "Between 0.5 and 5 eV, a small sphere of it in water absorbs with its most prominent peak at 4.96 eV, where its cross-section for each volume is 75 μm² per μm³ and ε is −1.0 + 4.0i for the polarisation that absorbs most. The sphere's plasmon needs ε₁ near −3.5 and a small ε₂.", "From 3.48 eV to 5.52 eV, ε₁ is negative for one polarisation and positive for another, and that is the widest of several such stretches. But to count as hyperbolic it has to be larger in size than ε₂ in both, and no such range is 0.05 eV wide. Within that stretch it comes nearest at 3.84 eV, where ε is −1.8 + 6.7i across c and 4.2 + 1.8i along c."]}, "run_times": {"this_property": ["r²SCAN+rVV10 single point with independent-particle optics (6 atoms, 576 k-points, 85 bands, k·p interpolation between the k-points): 46 s on 4 vCPUs (AMD EPYC)."]}}